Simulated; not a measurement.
{"formula": "AgSn", "space_group": "P6_3/mmc", "property": "plasma frequency and Fermi velocity", "method": {"name": "r²SCAN", "program": "The DFT code and BoltzTraP2 26.3.1", "known_error": "In our tests on 28 metals, its plasma frequencies missed the measured ones by 13% in the median and were mostly too high, most of all in the magnets Fe and FeSn, at 1.7 and 2.6 times the measured."}, "notes": ["BoltzTraP2 interpolated the bands from 1092 irreducible k-points. The sums over the Fermi surface are at 300 K, without spin–orbit coupling. The plasma frequency is Drude's, unscreened. All electrons are taken to have one mean free path λ, which isn't calculated. Correlations that make electrons heavier are left out.", "The remaining notes are on the crystal's structure and ground state.", "r²SCAN puts grey tin, the reference for Sn, about 0.1 eV per atom too far below white tin, the metal (against the real difference in Mehl et al., arXiv:2010.07168). So a metal's formation energy can be about 0.1 eV too high for each Sn atom, as our fit to measured intermetallics also finds, with a wide scatter. That changes its energy above the hull only where elemental Sn is a competing phase."], "values": {"plasma_frequency_eV": 7.72, "rms_fermi_velocity_1e5_m_per_s": 12.2, "resistivity_times_mean_free_path_1e-16_ohm_m2": 10.2, "lowest_plasma_frequency_eV": 7.0, "highest_plasma_frequency_eV": 8.05, "resistivity_times_mean_free_path_along_best_axis_1e-16_ohm_m2": 9.49, "resistivity_times_mean_free_path_along_worst_axis_1e-16_ohm_m2": 12.1}, "structure": {"cell": {"a": 4.376, "c": 5.577}, "sites": [["Ag", "2a", 0, 0, 0], ["Sn", "2c", "1/3", "2/3", 0.25]], "relaxed_in": "r²SCAN", "starting_structure": "a calculated one from the Alexandria database"}, "ground_state": {"method": "r²SCAN", "program": "dft", "energy_above_hull_meV_per_atom": 99, "magnetic_order": "none"}, "notes_on_the_results": {"notes": ["The plasma frequency is 8.05 eV in the ab plane and 7.00 along c, with a root mean square of 7.72. On their own k-mesh, these sums have 0.36 states per eV and atom at the Fermi level.", "The resistivity times λ is 9.49 × 10⁻¹⁶ Ω m² in the ab plane and 12.1 along c, with a harmonic mean of 10.2."]}, "run_times": {"this_property": ["r²SCAN single point with band energies, 6 runs (4 atoms, 567 k-points): from 7 s (bands at 80 k-points) to 19 s (bands at 432 k-points) on 4 vCPUs, summing to 73 s.", "r²SCAN single point with band energies (4 atoms, 567 k-points, bands at 1,092 k-points): 8 s on 16 vCPUs (Intel Xeon).", "BoltzTraP2, band interpolation and Boltzmann transport, 4 runs (4 atoms, 5 bands): from 12 s (189 irreducible k-points) to 18 s (1,092 irreducible k-points) on 4 vCPUs, summing to 57 s.", "Together these used 11 vCPU-minutes."]}}